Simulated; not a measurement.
{"material": "amorphous SiO₂/largely crystalline HfO₂ with an oxide layer of Ac", "family": "dipole layers between amorphous silica and largely crystalline hafnia", "design": {"dopant": "Ac", "codopant": null, "share": 50}, "added_cations_1e14_per_cm2": {"Ac": 7.26}, "method": "Learned potentials made this structure. NEP89 quenched the two films, and PET-MAD relaxed them, and then, with every mass set to 25 u, melted the middle of the stack at 5000 K, held it at 3200 K for 4.5 ps, cooled it to 1400 K in 9 ps and then to 100 K, and relaxed it. r²SCAN at 500 eV (PAW, Γ point, dipole correction) then relaxed it for up to 12 steps, towards 0.12 eV/Å. Atoms tagged 0 stayed where the potentials put them, and those tagged 2 moved as one body. The undoped stacks' and crystalline oxides' values were calculated beforehand in the DFT code, with the same PAW files. A threshold shift is the vacuum step of a blank, which is the same stack with a layer of HfO₂, less this stack's.", "check_against_measurements": "This method missed its check: for six elements, differences between mean shifts were 0.32 V off, where 0.25 was allowed and predicting no change gives 0.44. That supports a large change's direction, and not its size. The other quantities are unchecked. No measured shift was compared for Ac.", "limits": "There is no silicon channel, gate metal or fixed charge, and the layer was put at the interface by hand. The potentials have no explicit long-range electrostatics. PET-MAD's energies favour large dipoles more than r²SCAN's do, so it probably exaggerates differences between layers. The slab's free faces can set its gap. The melt's height is fixed by an assumed volume for each oxide, which the added thickness mostly repeats.", "note": "This is one small glass. Its step scatters from glass to glass by 0.6 to 1.2 V, depending on the layer, so only the mean of many is a prediction. A state's shares are as the DFT code divides it among the atoms, and another division would give other shares.", "zero_of_the_shifts": "The blank only adds HfO₂ to HfO₂, which should shift nothing, yet its vacuum step lies 0.26 ± 0.05 V from that of the stack with no layer, for an unknown cause. So the zero of these shifts is unsure by about that much, and those from the blank were mostly more negative than the measured ones.", "threshold_shift_of_all_cells_V": {"mean": -0.705, "standard_error": 0.076, "cells": 128, "mean_from_the_stack_with_no_layer": -0.44}, "r2SCAN": {"vacuum_step_hafnia_less_silica_eV": -0.322, "slab_gap_eV": 3.967, "highest_filled_state_shares": {"O": 0.93, "Si": 0.0, "Hf": 0.04, "Ac": 0.03}, "lowest_empty_state_shares": {"O": 0.66, "Si": 0.25, "Hf": 0.01, "Ac": 0.08}, "threshold_shift_V": -1.322, "largest_force_left_eV_per_angstrom": 0.116, "dopants": {"Ac": {"effective_coordination_number": 6.4, "oxygen_bond_angstrom": 2.569, "share_of_its_oxygens_on_Si": 0.38, "share_of_its_oxygens_on_Hf": 0.75}}, "Si_O_Si_bridges": 42, "oxygens_on_one_Si": 12, "O_O_bonds": 0}, "structure_from_the_learned_potentials": {"cell_angstrom": [10.5, 10.5, 30.0], "elements": "O O O O O O Si Si Si O O O Si O Si Si Si Si O O O O O Si O O O Si O O Si O O O Si O O O Si O O Si O O O O O Si Si O Si O O O O O Si O O Si O Si O Si Si Si O O Si O O O O Hf Hf O Hf Hf O O Hf O O O Hf O O O O O O O Hf O Hf O O O O O Hf Hf O O O Hf Hf Hf O Hf O Hf O O O Hf O Hf O O O O O Hf O O O O O Hf O O Hf O Hf O O O Hf O O Hf Hf O O O Ac Ac O O Ac Ac Ac Ac O Ac O Ac O O O O O O", "tags": "11001100000011010001100001110101101101101100000100001011100001010101011112222112122221212122212121222122211211112112121221211112221211111111221211111111111111111111", "positions_angstrom": [[8.567, 4.292, 12.025], [3.408, 5.133, 10.838], [2.245, 6.961, 6.182], [9.739, 0.756, 5.396], [0.877, 1.422, 11.331], [7.366, 0.325, 10.097], [4.377, 3.445, 6.964], [8.325, 4.834, 6.744], [2.793, 5.748, 7.111], [3.972, 4.904, 6.332], [1.731, 2.239, 9.034], [9.006, 8.667, 5.724], [4.144, 6.573, 14.807], [4.683, 6.677, 13.247], [6.05, 4.673, 8.972], [7.786, 2.051, 10.18], [5.438, 9.182, 6.8], [8.047, 7.608, 6.521], [8.058, 1.578, 7.167], [6.227, 3.761, 13.261], [4.14, 7.674, 10.852], [2.16, 9.079, 7.933], [0.265, 2.458, 6.972], [9.608, 6.411, 8.755], [4.755, 3.789, 8.524], [6.981, 3.44, 9.789], [3.19, 5.24, 14.714], [0.888, 10.279, 11.444], [3.973, 8.956, 6.125], [8.962, 5.044, 15.092], [6.451, 1.424, 7.044], [8.402, 2.592, 14.181], [0.913, 3.903, 14.781], [10.213, 9.863, 7.603], [9.922, 4.99, 11.505], [0.46, 3.921, 10.812], [1.187, 9.284, 5.525], [5.64, 5.985, 9.735], [3.89, 0.019, 12.078], [9.506, 5.06, 7.857], [9.53, 6.064, 10.344], [0.01, 5.233, 14.475], [5.422, 9.258, 8.443], [1.712, 4.614, 7.582], [3.032, 2.526, 6.85], [6.487, 8.022, 6.394], [5.645, 2.652, 6.332], [4.004, 6.313, 9.937], [9.346, 2.083, 6.306], [3.34, 6.514, 8.423], [2.411, 8.58, 6.397], [6.914, 4.845, 7.591], [1.64, 10.173, 16.132], [8.411, 7.38, 8.13], [0.498, 9.547, 10.051], [9.38, 2.12, 9.749], [0.466, 2.438, 10.147], [0.404, 7.352, 8.526], [8.251, 6.157, 5.807], [1.647, 2.975, 7.605], [6.047, 0.08, 6.241], [5.075, 7.871, 12.19], [5.942, 1.275, 8.577], [7.7, 3.226, 12.887], [10.173, 9.781, 5.982], [5.82, 10.462, 9.48], [8.738, 3.546, 5.822], [4.767, 0.136, 10.682], [0.667, 8.96, 8.547], [7.636, 1.945, 11.826], [2.411, 9.918, 11.815], [6.641, 7.996, 11.938], [6.291, 7.318, 19.438], [2.169, 4.461, 23.072], [9.166, 4.455, 23.078], [0.417, 0.32, 22.78], [0.422, 7.044, 24.173], [1.139, 4.79, 19.086], [6.15, 9.047, 16.449], [7.42, 5.57, 22.793], [1.088, 0.742, 17.832], [7.42, 0.321, 22.787], [5.672, 5.901, 24.604], [0.402, 3.041, 22.589], [3.918, 1.792, 24.173], [2.287, 4.538, 20.886], [2.167, 0.652, 24.59], [2.292, 9.281, 20.918], [5.666, 3.089, 24.558], [5.51, 9.553, 20.893], [2.177, 8.344, 24.536], [3.936, 8.294, 22.585], [0.413, 1.793, 24.172], [2.57, 1.635, 20.651], [3.927, 7.046, 24.172], [7.298, 5.973, 17.329], [9.173, 8.342, 24.55], [1.783, 5.393, 17.305], [2.173, 5.905, 24.596], [2.161, 3.091, 24.539], [5.672, 9.706, 23.068], [10.199, 2.316, 20.715], [9.169, 0.646, 24.598], [3.922, 0.321, 22.778], [5.677, 8.343, 24.548], [0.247, 8.39, 20.394], [2.672, 3.865, 16.329], [5.672, 4.456, 23.081], [9.246, 9.716, 21.01], [6.901, 1.554, 18.942], [7.492, 10.015, 18.785], [8.044, 10.01, 16.694], [5.664, 0.646, 24.596], [9.078, 8.279, 16.908], [6.954, 3.423, 18.326], [7.416, 1.792, 24.18], [8.456, 1.781, 20.146], [9.168, 9.706, 23.071], [5.143, 1.663, 19.887], [9.175, 5.899, 24.602], [3.926, 3.042, 22.592], [8.404, 10.297, 14.756], [3.924, 5.568, 22.788], [5.739, 7.376, 17.377], [0.598, 2.602, 19.003], [5.318, 4.618, 20.836], [6.635, 1.182, 16.902], [9.16, 3.09, 24.556], [7.414, 3.039, 22.595], [2.17, 9.71, 23.065], [8.975, 7.384, 20.097], [0.419, 5.567, 22.787], [7.476, 8.787, 20.352], [9.718, 0.817, 16.968], [3.71, 0.108, 20.222], [9.643, 4.196, 20.839], [1.366, 6.79, 19.664], [1.787, 2.122, 16.444], [3.832, 3.249, 20.324], [0.61, 9.52, 18.782], [0.416, 8.292, 22.587], [7.425, 7.046, 24.18], [9.163, 6.328, 16.714], [7.426, 8.291, 22.59], [3.852, 1.366, 12.935], [3.23, 0.155, 18.273], [10.472, 1.33, 14.731], [7.883, 9.866, 12.551], [10.299, 10.009, 12.591], [5.324, 6.073, 15.816], [3.869, 6.922, 20.485], [1.743, 7.868, 17.005], [4.164, 0.335, 16.008], [6.695, 3.703, 15.967], [3.932, 7.504, 18.169], [7.678, 5.186, 19.782], [4.369, 2.882, 15.739], [3.876, 3.871, 12.737], [9.824, 5.308, 18.252], [3.155, 3.743, 18.491], [3.549, 7.949, 15.361], [0.345, 6.572, 15.349], [4.687, 9.338, 12.906], [0.099, 5.582, 12.854]]}, "structure_after_r2SCAN": {"cell_angstrom": [10.5, 10.5, 30.0], "elements": "O O O O O O Si Si Si O O O Si O Si Si Si Si O O O O O Si O O O Si O O Si O O O Si O O O Si O O Si O O O O O Si Si O Si O O O O O Si O O Si O Si O Si Si Si O O Si O O O O Hf Hf O Hf Hf O O Hf O O O Hf O O O O O O O Hf O Hf O O O O O Hf Hf O O O Hf Hf Hf O Hf O Hf O O O Hf O Hf O O O O O Hf O O O O O Hf O O Hf O Hf O O O Hf O O Hf Hf O O O Ac Ac O O Ac Ac Ac Ac O Ac O Ac O O O O O O", "tags": "11001100000011010001100001110101101101101100000100001011100001010101011112222112122221212122212121222122211211112112121221211112221211111111221211111111111111111111", "positions_angstrom": [[8.59, 4.277, 11.918], [3.384, 5.12, 10.806], [2.245, 6.961, 6.182], [9.739, 0.756, 5.396], [0.896, 1.422, 11.325], [7.414, 0.306, 10.042], [4.377, 3.445, 6.964], [8.325, 4.834, 6.744], [2.793, 5.748, 7.111], [3.972, 4.904, 6.332], [1.731, 2.239, 9.034], [9.006, 8.667, 5.724], [4.129, 6.718, 14.68], [4.765, 6.695, 13.153], [6.05, 4.673, 8.972], [7.818, 2.034, 10.168], [5.438, 9.182, 6.8], [8.047, 7.608, 6.521], [8.058, 1.578, 7.167], [6.262, 3.774, 13.119], [4.138, 7.689, 10.788], [2.16, 9.079, 7.933], [0.265, 2.458, 6.972], [9.608, 6.411, 8.755], [4.755, 3.789, 8.524], [7.0, 3.418, 9.755], [3.109, 5.448, 14.606], [0.983, 10.27, 11.426], [3.973, 8.956, 6.125], [8.957, 5.241, 14.951], [6.451, 1.424, 7.044], [8.455, 2.737, 14.149], [0.906, 4.026, 14.66], [10.213, 9.863, 7.603], [9.931, 5.009, 11.457], [0.46, 3.937, 10.754], [1.187, 9.284, 5.525], [5.633, 5.982, 9.717], [3.975, 0.01, 12.061], [9.506, 5.06, 7.857], [9.512, 6.101, 10.325], [0.022, 5.364, 14.377], [5.422, 9.258, 8.443], [1.712, 4.614, 7.582], [3.032, 2.526, 6.85], [6.487, 8.022, 6.394], [5.645, 2.652, 6.332], [3.99, 6.299, 9.94], [9.346, 2.083, 6.306], [3.34, 6.514, 8.423], [2.411, 8.58, 6.397], [6.914, 4.845, 7.591], [1.633, 10.351, 15.953], [8.411, 7.38, 8.13], [0.511, 9.565, 10.034], [9.406, 2.105, 9.702], [0.471, 2.437, 10.144], [0.404, 7.352, 8.526], [8.251, 6.157, 5.807], [1.647, 2.975, 7.605], [6.047, 0.08, 6.241], [5.145, 7.858, 12.076], [5.942, 1.275, 8.577], [7.739, 3.23, 12.819], [10.173, 9.781, 5.982], [5.856, 10.461, 9.478], [8.738, 3.546, 5.822], [4.815, 0.224, 10.66], [0.667, 8.96, 8.547], [7.718, 1.904, 11.804], [2.52, 9.918, 11.685], [6.69, 7.928, 11.737], [6.334, 7.513, 19.266], [2.225, 4.66, 22.888], [9.222, 4.654, 22.894], [0.473, 0.518, 22.596], [0.478, 7.243, 23.989], [1.128, 5.012, 18.952], [6.183, 9.212, 16.294], [7.476, 5.769, 22.609], [1.124, 0.919, 17.661], [7.476, 0.52, 22.603], [5.728, 6.1, 24.42], [0.458, 3.24, 22.405], [3.974, 1.99, 23.989], [2.351, 4.738, 20.71], [2.223, 0.85, 24.406], [2.323, 9.497, 20.753], [5.722, 3.288, 24.374], [5.572, 9.756, 20.723], [2.233, 8.543, 24.352], [3.992, 8.492, 22.401], [0.47, 1.992, 23.988], [2.627, 1.835, 20.474], [3.983, 7.245, 23.988], [7.331, 6.151, 17.149], [9.229, 8.541, 24.366], [1.773, 5.554, 17.175], [2.229, 6.104, 24.412], [2.217, 3.29, 24.355], [5.729, 9.905, 22.884], [10.238, 2.511, 20.526], [9.225, 0.845, 24.414], [3.978, 0.52, 22.594], [5.733, 8.542, 24.364], [0.296, 8.594, 20.212], [2.699, 4.04, 16.218], [5.728, 4.654, 22.897], [9.298, 9.942, 20.833], [6.917, 1.752, 18.748], [7.546, 10.222, 18.618], [8.063, 10.203, 16.523], [5.72, 0.845, 24.412], [9.097, 8.472, 16.724], [6.898, 3.619, 18.174], [7.472, 1.991, 23.996], [8.495, 2.045, 19.912], [9.224, 9.904, 22.887], [5.18, 1.841, 19.722], [9.231, 6.098, 24.418], [3.982, 3.241, 22.408], [8.398, 10.43, 14.577], [3.98, 5.767, 22.604], [5.775, 7.545, 17.217], [0.656, 2.789, 18.837], [5.376, 4.807, 20.684], [6.645, 1.372, 16.726], [9.216, 3.288, 24.372], [7.47, 3.238, 22.411], [2.227, 9.909, 22.881], [9.02, 7.598, 19.925], [0.475, 5.766, 22.603], [7.526, 8.987, 20.165], [9.736, 0.986, 16.818], [3.752, 0.305, 20.035], [9.738, 4.411, 20.657], [1.397, 6.994, 19.513], [1.88, 2.273, 16.305], [3.892, 3.444, 20.132], [0.647, 9.693, 18.6], [0.472, 8.491, 22.403], [7.481, 7.245, 23.996], [9.18, 6.527, 16.561], [7.482, 8.49, 22.406], [3.882, 1.294, 13.005], [3.246, 0.308, 18.113], [10.544, 1.432, 14.572], [8.062, 9.702, 12.427], [10.476, 9.95, 12.613], [5.28, 6.21, 15.717], [3.928, 7.116, 20.308], [1.78, 8.054, 16.836], [4.195, 0.522, 15.784], [6.736, 3.895, 15.807], [3.969, 7.675, 17.981], [7.709, 5.354, 19.612], [4.36, 3.116, 15.418], [3.89, 3.896, 12.812], [9.834, 5.51, 18.106], [3.268, 3.933, 18.3], [3.567, 8.138, 15.14], [0.371, 6.72, 15.208], [4.822, 9.327, 12.798], [0.091, 5.69, 12.75]]}, "run_times": ["melt and quench of 2 cells with the learned potential PET-MAD, 64 runs (164 atoms): 2,915 to 5,634 s each on 4 vCPUs (AMD EPYC, Intel Xeon).", "r²SCAN relaxation, 128 runs (164 atoms): 361 to 2,056 s each on 16 vCPUs (AMD EPYC, Intel Xeon).", "HSE06 single point, 4 runs (164 atoms): 862 to 1,192 s each on 16 vCPUs (AMD EPYC)."]}